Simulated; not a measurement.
{"formula": "CuTeF6", "space_group": "Cc", "property": "orbital make-up of the electronic states", "method": {"name": "r²SCAN+U (U = 3 eV on Cu), with Löwdin's projections of the states", "program": "our DFT code", "known_error": "In our tests on eleven compounds of Cr to Ni, VASP's U, which acts on other orbitals than our DFT code's, gave the d states 1 to 9 points more of the valence edge, in one made the lowest empty state another band's, and moved the d states' centre up by up to 0.4 eV and the anion's p down by up to 0.6 in the five where those were compared, while another choice of orbitals often changes a share by 10 to 60% of itself."}, "notes": ["Our DFT code projects the states on free atoms' orbitals, made orthogonal by Löwdin's method, and our own script averages over energy, so counts and shares are approximate.", "A shell's centre is the mean energy of the middle 80% of its filled states, over all its element's atoms, and its marks are the means around their 10% and 90% points. Its count includes its share of the bonds, so a formally empty shell has one too.", "What a shell has below the lowest energy that is counted, as in the 2s bands of N, O and F, is left out, so its count can be short.", "Energies are from the valence-band top, and states are counted down to −12 eV, or −17 for Te 5s. A shell may have gaps between its marks, so its centre is a mean and needn't be a level. Weight in a distant band can pull a mark far out, and the centre too.", "The U lowers the filled states of the shell that it acts on and raises the empty ones, so these figures depend on its size.", "The shares of the highest filled and the lowest empty state are means over any states that are degenerate with them. Those within 0.3 eV can differ, since a flatter band nearby can outweigh that state.", "The rest of the states lies in shells that aren't named, such as most elements' outer s, or in no orbital, as between the atoms. Most metals' empty p shells aren't projected on, so their neighbours' counts and shares take in part of that weight.", "These states are calculated without spin–orbit coupling, which would split Te 5p.", "The remaining notes are on the crystal's structure and ground state.", "In our tests on five chlorides and bromides, the gap in r²SCAN with a U was up to 1.5 eV too narrow. We have tested no fluoride, whose gap may be several eV too narrow.", "r²SCAN+U can choose the wrong magnetic order, or give one to a crystal that really has none.", "With a U, an order of the d orbitals can distort a crystal far more than it really does."], "caution": "The crystal's structure or ground state is in some doubt; see the notes after the results.", "structure": {"cell": {"a": 4.811, "b": 9.146, "c": 10.685, "beta": 102.46}, "sites": [["Cu", "4a", 0, 0.055, 0], ["Te", "4a", 0.1581, 0.276, 0.7473], ["F", "4a", 0.0524, 0.2451, 0.3165], ["F", "4a", 0.1515, 0.0783, 0.8473], ["F", "4a", 0.2182, 0.4357, 0.9072], ["F", "4a", 0.2283, 0.1443, 0.617], ["F", "4a", 0.2625, 0.1881, 0.0818], ["F", "4a", 0.2891, 0.4323, 0.6419]], "relaxed_in": "r²SCAN+U (U = 3 eV on Cu)", "starting_structure": "a calculated one from the Alexandria database"}, "values": {"filled_shells": {"Cu 3d": {"electrons_per_atom": 9.1, "centre_eV": -3.13, "lower_mark_eV": -5.4, "upper_mark_eV": -1.4}, "Te 5s": {"electrons_per_atom": 1.6, "centre_eV": -7.91, "lower_mark_eV": -10.8, "upper_mark_eV": -0.4}, "Te 5p": {"electrons_per_atom": 1.4, "centre_eV": -5.38, "lower_mark_eV": -6.6, "upper_mark_eV": -1.5}, "F 2p": {"electrons_per_atom": 5.6, "centre_eV": -3.45, "lower_mark_eV": -6.0, "upper_mark_eV": -1.5}}, "shares_within_0.3_eV_of_the_valence_band_top_percent": {"F 2p": 62, "Te 5s": 19, "Cu 3d": 11, "Te 5p": 6, "the rest": 2}, "shares_within_0.3_eV_of_the_conduction_band_bottom_percent": {"Cu 3d": 73, "F 2p": 18, "Te 5p": 3, "Te 5s": 1, "the rest": 5}, "shares_of_the_highest_filled_state_percent": {"F 2p": 61, "Te 5s": 19, "Cu 3d": 11, "Te 5p": 6, "the rest": 2}, "shares_of_the_lowest_empty_state_percent": {"Cu 3d": 75, "F 2p": 16, "Te 5p": 4, "the rest": 5}}, "ground_state": {"method": "r²SCAN+U", "program": "our DFT code", "energy_above_hull_meV_per_atom": 65, "magnetic_order": "antiferromagnetic"}, "notes_on_the_results": {"notes": ["The remaining notes are on the crystal's structure and ground state.", "The crystal's relaxation moved far from the starting structure.", "The crystal's relaxation began in space group P-31c with 16 atoms in the primitive cell, and didn't keep that symmetry.", "The electrons with a U may settle in several states, and this is the lowest that a search found in this cell."]}, "run_times": {"this_property": ["Our DFT code, r²SCAN+U single point with density of states (16 atoms, 108 k-points, 1,014-point k-mesh for the density of states, spin-polarised): 3.0 min on 16 vCPUs (AMD EPYC)."]}}